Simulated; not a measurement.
{"formula": "BiCrSe2", "space_group": "R-3m", "property": "magnetic ground state among collinear orders", "method": {"name": "r²SCAN+rVV10", "program": "dft", "known_error": "On metals of V to Ni other than oxides and halides in our tests, it told rightly whether a magnet has a net moment or is an antiferromagnet in 82 of 96, made strong magnets' net moments 14% too large on average, and gave moments to 13 of 22 that have no magnetic order. Its competing phases and elements may have used one too. Put on one zero, their energies agreed within 0.13 meV per atom in nine of ten, but about one magnetic run in fifty ended in another state."}, "notes": ["The moments are spins alone, and a site's is that within a sphere whose radius is about 0.4 of its atom's shortest bond.", "The values with spin–orbit coupling rest on a further run, with no atom moved and the spins started along c. All the others leave it out.", "Plain r²SCAN's moments in the antiferromagnetic metals that we tested were about right where the measured ones are large, but 1 to 2 μB too high where those are about 2 μB or less. Plain r²SCAN also gives moments, small or large, to many metals that have no magnetic order.", "Without a U, r²SCAN+rVV10 can turn an insulating sulfide or selenide with moments into a metal, as r²SCAN did GaV₄S₈ in our tests, though most such metals had no gap in HSE06 either."], "caution": "Some of these results are doubtful; see the notes after them.", "structure": {"cell": {"a": 3.628, "c": 25.661}, "sites": [["Bi", "3a", 0, 0, 0], ["Cr", "3b", 0, 0, 0.5], ["Se", "6c", 0, 0, 0.113]], "relaxed_in": "r²SCAN+rVV10", "starting_structure": "a calculated one from the Alexandria database"}, "values": {"magnetic_order": "antiferromagnetic", "kind_of_order_is_decided_in_this_method": false, "net_moment_μB_per_formula_unit": 0.0, "site_moments_μB": {"Cr": [2.85, -2.85], "Se": [0.08, -0.08]}, "with_spin_orbit": {"sizes_of_spin_moments_μB": {"Cr": 2.85}}, "without_it_on_the_same_k_points": {"sizes_of_spin_moments_μB": {"Cr": 2.85}}, "list_of_orders": [{"order": "the ground state's order (spins opposed in none of the Cr–Cr pairs at 3.63 Å and all at 8.81 Å)", "energy_meV_per_magnetic_atom": -4.3}, {"order": "spins opposed in none of the Cr–Cr pairs at 3.63 Å and half at 8.81 Å", "energy_meV_per_magnetic_atom": -2.4}, {"order": "parallel spins", "energy_meV_per_magnetic_atom": 0}, {"order": "spins opposed in 1/3 of the Cr–Cr pairs at 3.63 Å and 5/6 at 8.81 Å", "energy_meV_per_magnetic_atom": 3.5}]}, "ground_state": {"method": "r²SCAN+rVV10", "program": "dft", "energy_above_hull_meV_per_atom": 16}, "notes_on_the_results": {"notes": ["By their coarse meshes of k-points, the list's energies can be several meV off.", "The magnetic order is undecided, since the lowest states are too close to rank with confidence. One of them has a net moment of 3.0 μB per formula unit, and the values are for another. Spins are parallel out to 7.26 Å, and opposed in all of the Cr–Cr pairs at 8.81 Å and in all at 9.52 Å. The spins form alternating (001) layers, 8.6 Å apart.", "This is the lowest state found from nine collinear starts. The list's distances and energies, per Cr, are from rougher runs with fewer k-points, on the structure relaxed from parallel spins. With the full k-points, and relaxed only where that promised a gain, this state lies 3.9 meV per Cr below parallel spins. Relaxing this order promised next to no gain, so its structure is the one to which the parallel start relaxed. The list leaves out further states, from +8.2 up.", "Spin–orbit coupling takes the ground state's density of states at the Fermi level from 0.14 to 0.19 per eV per atom."]}}